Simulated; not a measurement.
{"series": "Core levels after adsorption of OHx on amorphous Al₂O₃ with 7.2 OH per nm²", "what_changes": "the number of H", "about": "These values are gathered from the members' own records, and the series may have further members that aren't given here. A pair of members is compared in the methods that have both. The methods disagree on it if two put it in opposite orders, each by more than any stated margin, and it's otherwise too close to tell if one is within that margin. Signs are counted likewise. A percentage is null where the mean size is within the margin. Agreement between methods doesn't show that they're right.", "quantities": [{"quantity": "O 1s binding energy from the clean face's vacuum level, in eV", "methods_and_checks": ["Plane-wave PAW DFT in VASP 6.6.1, as the difference of total energies with and without a core hole, corrected on a surface for the hole's periodic images. Each functional takes the same structure, which r²SCAN+rVV10 in our DFT code relaxed, mostly from a learned potential's proposal. Each element's binding energies are tied to one measured line, so the functionals' agreement on their size shows little, and it's their changes between members that test them. The runs have a frozen core, and on our test molecules r²SCAN's 2p shifts of Al, Si, P and S were on average 6 to 7% larger than all-electron PySCF's, by up to 0.6 eV, and some metals' were off by as large a share or more. A small shift whose initial- and final-state parts nearly cancel can be off by a larger one. A member with unlike atoms of an element gives the sort that its note names. Unless the quantity names an element, that atom can be of another element from one member to the next, as the one that binds comes first. Outside metals each face has its own zero, its vacuum level, so a change of binding energy between faces includes that of their potentials, and spectra wouldn't show it as it stands. Members can differ in their site and coverage, and their own records have the known errors."], "members": [{"member": "O", "note": "1s of O, bonded to O and Al of the surface; its own record has a doubt. Its energy was slow to settle, probably as electrons drifted into a level that the hole pulls down, so every functional's value may include some or all of that transfer. Its values, but for PBEsol's, are from a second start, which stops sooner, with less transfer of electrons, and where a transfer is real the first may be the better.", "HSE06": 537.69, "PBEsol": 537.45}, {"member": "H2O", "note": "1s of O in H2O, bonded to 2 H, and to Al of the surface", "r²SCAN": 538.23, "HSE06": 538.2, "PBEsol": 538.08}]}, {"quantity": "shift from the substrate's own line, of a surface atom that the species has changed, in eV", "methods_and_checks": ["Plane-wave PAW DFT in VASP 6.6.1, as the difference of total energies with and without a core hole, corrected on a surface for the hole's periodic images. Each functional takes the same structure, which r²SCAN+rVV10 in our DFT code relaxed, mostly from a learned potential's proposal. Each element's binding energies are tied to one measured line, so the functionals' agreement on their size shows little, and it's their changes between members that test them. The runs have a frozen core, and on our test molecules r²SCAN's 2p shifts of Al, Si, P and S were on average 6 to 7% larger than all-electron PySCF's, by up to 0.6 eV, and some metals' were off by as large a share or more. A small shift whose initial- and final-state parts nearly cancel can be off by a larger one. A member with unlike atoms of an element gives the sort that its note names. Unless the quantity names an element, that atom can be of another element from one member to the next, as the one that binds comes first. Outside metals each face has its own zero, its vacuum level, so a change of binding energy between faces includes that of their potentials, and spectra wouldn't show it as it stands. Members can differ in their site and coverage, and their own records have the known errors."], "members": [{"member": "O", "note": "2p3/2 of surface Al bonded to 4 O, and to O of the species", "r²SCAN": -0.11, "HSE06": -0.1, "PBEsol": -0.09}, {"member": "H2O", "note": "2p3/2 of surface Al bonded to 5 O, and to O of the species", "r²SCAN": 0.09, "HSE06": 0.09, "PBEsol": 0.07}], "agreement": {"margin": 0.1, "all methods": {"on_each_member's_sign": {"agree": 0, "disagree": 0, "too_close_to_tell": 2}, "on_each_pair's_order": {"agree": 1, "disagree": 0}}, "HSE06 against r²SCAN": {"on_each_member's_sign": {"agree": 0, "disagree": 0, "too_close_to_tell": 2}, "on_each_pair's_order": {"agree": 1, "disagree": 0}, "mean_difference": 0.005, "mean_absolute_difference_as_percent_of_the_mean_size": null, "mean_absolute_difference_in_changes_between_members_as_percent_of_their_mean_size": 5.0}, "PBEsol against r²SCAN": {"on_each_member's_sign": {"agree": 0, "disagree": 0, "too_close_to_tell": 2}, "on_each_pair's_order": {"agree": 1, "disagree": 0}, "mean_difference": 0.0, "mean_absolute_difference_as_percent_of_the_mean_size": null, "mean_absolute_difference_in_changes_between_members_as_percent_of_their_mean_size": 20.0}}}]}